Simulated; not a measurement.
{"material": "amorphous Al₉₄Zr₆ oxynitride with 12% N", "family": "amorphous high-κ oxides", "design": {"base": "Al", "second": "Zr", "second_percent": 6, "third": null, "third_percent": 0, "fourth": null, "fourth_percent": 0, "nitrogen": 12}, "nominal_atomic_percent": {"Al": 38.47, "N": 7.09, "O": 51.98, "Zr": 2.46}, "method": "The learned potential PET-MAD-S 1.6 cooled 6 melts of about 99 atoms (starting temperature 2900 to 3500 K) at 64 to 78 K/ps, with its pressure corrected to DFT's, to 45% of their starting temperature, and then to 300 K in a few ps. r²SCAN+rVV10 then relaxed each glass's atoms and volume at 0 K. Springs kept the hot anions from pairing. So fast a quench leaves more disorder than a real glass has, and the composition may really crystallise or unmix. VASP then calculated the cells in r²SCAN+rVV10 at one k-point, without spin. A cell counts as relaxed if no force is over 0.15 eV/Å. A learned potential proposes how the ions follow a strain or a field, and directions in which it slides are pinned. That can leave one cell's modulus a fifth too high. The moduli are Voigt's averages, an upper bound. Neighbours are counted within 1.32 times the cation's usual distance to its three nearest anions, and their means are over the cations. The mean bond length averages each kind of bond's median. The formation energy is from the elements' crystals and molecules, whose runs had their own cutoff and k-meshes, with no correction. The electrons' responses are plain r²SCAN's. The spectrum is of independent electrons on a finer mesh, with the empty bands raised by HSE06's shift. Tauc's line is fitted where α is 30,000 to 200,000 per cm, and no gap is given where it ends well below the cells' lowest transitions. The index is at 633 nm, from ε∞ in a finite field, with that spectrum's dispersion.", "check_against_measurements": {"summary": "Against measurements on dense films and bulk glasses of oxides and oxynitrides, this method's mean error, and its root-mean-square error in a change, were: density 1% low and 5% (45 cases); Young's modulus 18% low and 21% (29 cases); index 1% high and 3% (34 cases); dielectric constant κ 3% low and 37% (76 cases); Tauc gap 13% low and 23% (31 cases, and 1 with no value). Over amorphous materials of all sorts, they were 1% high and 2% for 50 bond lengths, and 1% high and 13% for 53 coordination numbers. No formation energy or thermal conductivity was compared.", "properties": {"density": {"bar": "met", "least_change_taken_as_resolved": "12%"}, "Young's modulus": {"bar": "missed, with an error in a change of 21% (23% among films), against a bar of 11% and 64% for predicting no change", "least_change_taken_as_resolved": "26%"}, "refractive index": {"bar": "missed, with an error in a change of 4.1% among films, against a bar of 3.5% and 19% for predicting no change", "least_change_taken_as_resolved": "7%"}, "dielectric constant κ": {"bar": "missed, with an error in a change of 37% (45% among films), against a bar of 15% and 90% for predicting no change", "least_change_taken_as_resolved": "57%"}, "Tauc gap": {"bar": "missed, with an error in a change of 23%, against a bar of 9% and 39% for predicting no change", "least_change_taken_as_resolved": "26%"}, "mean bond length": {"bar": "missed, with an error in a change of 2.7% among films, against a bar of 2% and 22% for predicting no change", "least_change_taken_as_resolved": "4%"}, "mean coordination number": {"bar": "missed, with an error in a change of 13% (15% among films), against a bar of 10% and 69% for predicting no change", "least_change_taken_as_resolved": "17%"}}}, "density_g_per_cm3": {"mean": 3.332, "standard_error": 0.026, "cells": 6}, "youngs_modulus_gpa": {"mean": 165.089, "standard_error": 3.851, "cells": 6}, "refractive_index": {"mean": 1.772, "standard_error": 0.006, "cells": 4}, "static_dielectric_constant": {"mean": 9.388, "standard_error": 0.186, "cells": 4}, "tauc_gap_ev": {"mean": 5.028, "standard_error": 0.024, "cells": 4}, "mean_coordination": {"mean": 4.58, "standard_error": 0.031, "cells": 6}, "mean_bond_length_angstrom": {"mean": 1.844, "standard_error": 0.004, "cells": 6}, "formation_energy_ev_per_atom": {"mean": -2.987, "standard_error": 0.007, "cells": 6}, "reuss_lower_bound_on_youngs_modulus_gpa": 151.865, "neighbours": {"Al": {"N": {"number": 0.68, "median_distance_angstrom": 1.872}, "O": {"number": 3.82, "median_distance_angstrom": 1.812}}, "N": {"Al": {"number": 3.69, "median_distance_angstrom": 1.872}, "Zr": {"number": 0.143, "median_distance_angstrom": 2.125}}, "O": {"Al": {"number": 2.819, "median_distance_angstrom": 1.812}, "Zr": {"number": 0.262, "median_distance_angstrom": 2.109}}, "Zr": {"N": {"number": 0.4, "median_distance_angstrom": 2.125}, "O": {"number": 5.4, "median_distance_angstrom": 2.109}}}, "spectrum": {"note": "Near and below the gap it includes the defect states that so fast a quench leaves.", "photon_energy_ev": [4.0, 4.5, 5.0, 5.5, 6.0, 6.5, 7.0, 7.5, 8.0], "epsilon_2": [0.0, 0.005, 0.01, 0.084, 0.293, 0.65, 0.931, 1.249, 1.491]}, "notes_on_the_results": {"remarks": ["HSE06's highest filled and lowest empty levels at Γ, which may be a defect's, lie 4.22, 5.28, 4.60, 4.89 eV apart in the cells. It puts the six levels on each side of the gap 1.09 eV further apart, on average, than r²SCAN does.", "Tauc's line is fitted to the cells' mean r²SCAN spectrum of independent electrons, raised by that much, where α is 30,000 to 200,000 cm⁻¹. α first reaches 10,000 cm⁻¹ at 5.40 eV and 100,000 cm⁻¹ at 6.45 eV.", "The cells' own indices are 1.755, 1.776, 1.776, 1.781, and those cells' mean density is 3.354 g/cm³."]}, "run_times": ["melt and quench on the learned potential PET-MAD-S 1.6 (with VASP's single points, to correct its pressure), 6 runs (98 to 100 atoms): 6,352 to 6,648 s each on 4 vCPUs (AMD EPYC).", "r²SCAN+rVV10 relaxation in VASP, 6 runs (98 to 100 atoms): 153 to 308 s each on 16 vCPUs (AMD EPYC, Intel Xeon).", "r²SCAN response to a field in VASP, 4 runs (98 to 100 atoms): 537 to 1,121 s each on 16 vCPUs (AMD EPYC, Intel Xeon).", "r²SCAN+rVV10 force constants in VASP, 4 runs (98 to 100 atoms): 381 to 524 s each on 16 vCPUs (AMD EPYC, Intel Xeon).", "r²SCAN+rVV10 elastic constants in VASP, 6 runs (98 to 100 atoms): 475 to 875 s each on 16 vCPUs (AMD EPYC, Intel Xeon).", "HSE06 levels in VASP, 4 runs (98 to 100 atoms): 83 to 284 s each on 16 vCPUs (AMD EPYC, Intel Xeon).", "r²SCAN optical spectrum in VASP, 4 runs (98 to 100 atoms): 227 to 573 s each on 16 vCPUs (AMD EPYC, Intel Xeon)."]}